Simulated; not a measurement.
{"formula": "WSeS", "space_group": "P-6m2", "property": "dielectric response", "method": {"name": "r²SCAN perturbation theory for the field, and r²SCAN+rVV10 finite displacements for the vibrations, at 0 K", "program": "dft"}, "notes": ["In our tests on crystals that have gaps under 1.5 eV and no Pb or Bi, the electronic permittivity was up to 40% off.", "The indices and the reflectance, at normal incidence, hold well below the gap and above the vibrations, and the polarisability is by Clausius and Mossotti's relation. A single permittivity is a mean over directions, and the single index and the reflectance follow from the mean electronic permittivity. The principal indices are listed lowest first, and the birefringence is their spread.", "Tensors have x along a and y in the plane of a and b, and a Born tensor is that of the atom at its site's listed position, with a row for each direction of the field. An element's sites are numbered in the structure's order.", "The listed frequencies are harmonic, at Γ and transverse, with each degenerate set given once. Stability away from Γ wasn't calculated.", "The static permittivity is for a cell that keeps its shape, so it leaves out any part from a piezoelectric strain.", "The values leave out spin–orbit coupling.", "The remaining notes are on the crystal's structure and ground state.", "With spin–orbit coupling a gap in r²SCAN+rVV10 is usually too narrow, so it needn't be nearer the real one than the gap without."], "caution": "Some of these results are doubtful; see the notes after them.", "structure": {"cell": {"a": 3.232, "c": 12.826}, "sites": [["W", "1a", 0, 0, 0], ["W", "1d", "1/3", "2/3", 0.5], ["Se", "2g", 0, 0, 0.3682], ["S", "2h", "1/3", "2/3", 0.1203]], "relaxed_in": "r²SCAN+rVV10", "starting_structure": "a calculated one from the Alexandria database"}, "values": {"static_permittivity": 11.4, "electronic_permittivity": 11.3, "ionic_permittivity": 0.08, "refractive_index": 3.36, "principal_refractive_indices": [2.436, 3.741, 3.741], "birefringence": 1.305, "reflectance_below_the_gap": 0.293, "electronic_polarisability_Å3_per_formula_unit": 10.7, "static_permittivity_tensor": [[14.1, 0, 0], [0, 14.1, 0], [0, 0, 5.96]], "electronic_permittivity_tensor": [[14.0, 0, 0], [0, 14.0, 0], [0, 0, 5.94]], "born_charges_e": [{"site": "W1", "mean": -0.38, "tensor": [[-0.36, 0, 0], [0, -0.36, 0], [0, 0, -0.42]]}, {"site": "W2", "mean": -0.93, "tensor": [[-1.15, 0, 0], [0, -1.15, 0], [0, 0, -0.5]]}, {"site": "Se", "mean": 0.46, "tensor": [[0.57, 0, 0], [0, 0.57, 0], [0, 0, 0.23]]}, {"site": "S", "mean": 0.2, "tensor": [[0.18, 0, 0], [0, 0.18, 0], [0, 0, 0.23]]}], "infrared_active_frequencies_cm-1": [24, 41, 252, 315, 346, 429], "permittivity_that_each_adds": [0.0, 0.0, 0.07, 0.0, 0.01, 0.0], "other_optical_frequencies_cm-1": [177, 255, 290, 420], "highest_polar_longitudinal_frequency_cm-1": 429}, "measured": ["Measured on WSSe (Janus 2H-type monolayer, P3m1): highest zone-centre phonon 420 cm⁻¹ (monolayer, 298 K, Raman).", "Measured on WSSe (Janus 2H-type monolayer, P3m1): highest zone-centre phonon 423 cm⁻¹ (monolayer, 10 K, Raman)."], "ground_state": {"method": "r²SCAN+rVV10", "program": "dft", "energy_above_hull_meV_per_atom": 13, "magnetic_order": "none"}, "notes_on_the_results": {"notes": ["The least direct gap is only 0.98 eV in r²SCAN, whose gaps are usually too narrow, so the electronic permittivity and the figures that follow from it may be too large. In our tests r²SCAN's ε∞ was 7% above measurement in GaAs, but 29% in Cu₂O, whose band edge has d states.", "Of the 0.08 that the ions add to the mean permittivity, 0.07 comes from the vibration at 252 cm⁻¹ (kinetic energy 54% Se and 46% W). The polar vibrations' mean frequency, weighted by what each adds and taken over inverse squares, is 263 cm⁻¹. That leaves out those under 252 cm⁻¹, which together add under 0.01.", "The lowest optical vibration's kinetic energy is 66% W, 19% Se and 15% S, and the highest one's 75% S and 25% W.", "The remaining notes are on the crystal's structure and ground state.", "The crystal's relaxation began in space group P3m1 with 6 atoms in the primitive cell, and ended within 0.03 Å of the higher symmetry of space group P-6m2.", "At its size, the gap in r²SCAN+rVV10 is typically 20 to 40% too narrow, by our tests, and can be under half the real one."], "on_the_method": {"known_error": "In our tests against measurements, in r²SCAN, electronic permittivities over 5, in transition metals' compounds, were typically 16% too high (12 crystals), and static ones under 20 in those compounds were 13% off (10, mostly measured at room temperature)."}}, "run_times": {"this_property": ["r²SCAN+rVV10 finite-difference Γ-point phonons with their ground state (6 atoms, 300 k-points): 34 s on 16 vCPUs (AMD EPYC).", "r²SCAN DFPT permittivity and Born charges with their ground state (6 atoms, 300 k-points, 300-point k-mesh for the density and further k-points of its own for the field's response): 14 s on 16 vCPUs (AMD EPYC).", "Together these used 13 vCPU-minutes."]}}